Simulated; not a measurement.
{"formula": "CoTcO4Cl", "space_group": "P-1", "property": "relaxed structure and formation energy", "method": {"name": "r²SCAN+U+rVV10 (U = 2.3 eV on Co)", "program": "dft", "known_error": "On oxides and halides with a U in our tests, it missed measured formation enthalpies by 0.03 eV per atom and volumes by 2% on average. Its competing phases and elements may have used any of our builds. Put on one zero, their energies agreed within 0.13 meV per atom in nine of ten, but about one magnetic run in fifty ended in another state."}, "notes": ["DFT took every step of the relaxation. No distortion of lower symmetry was looked for, except any that an order of spins or orbitals brings, so the crystal may be unstable against one.", "The hull is built from a list of measured and predicted phases of these elements, in the same method. Most of those were relaxed by a learned potential and then loosely by DFT, which in a few left the potential's cell as it was.", "The energies of the metals with a U, and of O₂, F₂ and Cl₂, each have a shift that is fitted to measured formation enthalpies.", "The density takes Tc's mass number as 98.", "A label such as O1 counts that element's sites, in the structure's order.", "The formation energy is relative to Co's fitted energy, hcp Tc, O₂'s fitted energy and Cl₂'s fitted energy.", "Our list of phases has no other structure of this formula, so none was compared.", "Technetium has no stable isotope, so this crystal is radioactive.", "In our tests on oxides, the gap in r²SCAN with a U missed measured ones by 0.5 eV on average, and was about as often too wide as too narrow.", "r²SCAN+U+rVV10 can choose the wrong magnetic order, or give one to a crystal that really has none.", "With a U, an order of the d orbitals can distort a crystal far more than it really does."], "caution": "Some of these results are doubtful; see the notes after them.", "structure": {"cell": {"a": 5.821, "b": 6.054, "c": 6.854, "alpha": 103.15, "beta": 111.65, "gamma": 95.57}, "sites": [["Co", "2i", 0.1833, 0.3903, 0.3892], ["Tc", "2i", 0.1935, 0.2292, 0.8461], ["O", "2i", 0.0324, 0.9502, 0.7111], ["O", "2i", 0.1161, 0.4104, 0.6713], ["O", "2i", 0.1182, 0.3301, 0.0654], ["O", "2i", 0.4954, 0.766, 0.0636], ["Cl", "2i", 0.445, 0.7588, 0.5365]], "relaxed_in": "r²SCAN+U+rVV10 (U = 2.3 eV on Co)", "before_relaxation": {"source": "a calculated one from the Alexandria database", "space_group": "C2/m", "cell": {"a": 11.749, "b": 6.929, "c": 7.476, "beta": 111.77}, "sites": [["Co", "4i", 0.1378, 0, 0.1764], ["Tc", "4i", 0.3497, 0, 0.6984], ["O", "4i", 0.2418, 0, 0.461], ["O", "4i", 0.4937, 0, 0.6933], ["O", "8j", 0.168, 0.2919, 0.1804], ["Cl", "4i", 0.0637, 0, 0.8345]]}}, "values": {"formation_energy_eV_per_atom": -1.387, "energy_above_hull_meV_per_atom": 19, "band_gap_eV": 1.71, "gap_is_direct": false, "least_direct_gap_eV": 1.8, "density_g_per_cm3": 3.97, "volume_Å3_per_atom": 15.3, "magnetic_order": "ferromagnetic", "kind_of_order_is_decided_in_this_method": false, "net_moment_μB_per_formula_unit": 3.0, "dimensions_of_bonding": 3, "is_polar": false, "nearest_neighbours_Å": {"Tc–O": 1.68, "Co–O": 2.05, "Co–Cl": 2.34}, "neighbours": {"Co": "4 O at 2.05 to 2.18 Å and 2 Cl at 2.34 and 2.35 Å [CoO₄Cl₂ octahedron, angles 80 to 103°]", "Tc": "4 O at 1.68 to 1.77 Å [TcO₄ tetrahedron]", "O1 and O3": "1 Tc at 1.71 to 1.72 Å and 1 Co at 2.05 to 2.12 Å (Tc–O–Co 152 to 167°)", "O2": "1 Tc at 1.77 Å and 2 Co at 2.09 and 2.18 Å", "O4": "1 Tc at 1.68 Å", "Cl": "2 Co at 2.34 and 2.35 Å (93° apart)"}, "shortest_distances_of_other_pairs_Å": {"Co–Co": 3.26, "Co–Tc": 3.47}, "lowest_mixture_of_other_formulas": [{"formula": "CoTc2O8", "space_group": "P-3m1", "share_of_atoms": 0.786, "formation_energy_eV_per_atom": -1.501, "structure_is_by_analogy": true}, {"formula": "CoCl2", "space_group": "R-3m", "share_of_atoms": 0.214, "formation_energy_eV_per_atom": -1.06, "structure_is_from": "the Materials Project"}], "energy_above_that_mixture_meV_per_atom": 19}, "notes_on_the_results": {"notes": ["The crystal's relaxation began in space group C2/m with 14 atoms in the primitive cell, and didn't keep that symmetry.", "Through its 4 O and 2 Cl, Co shares edges with 2 Co, and corners with 4 Tc. Through its 4 O, Tc shares corners with 4 Co.", "The crystal's strongest bonds, judged by their lengths, formed layers before its relaxation, and now form a three-dimensional network. A bond that joins them, Co–O, has shortened from 4.35 to 2.18 Å.", "Started from a learned potential's guess instead, DFT relaxes the crystal into another form, which isn't clearly lower.", "The magnetic order is undecided, since the lowest states are too close to rank with confidence.", "The gap depends on the order: in r²SCAN+U+rVV10 and on the same k-points, another state, with opposed spins and no net moment, has a gap that is 0.19 eV wider.", "Occupations of the d shells' natural orbitals, out of 1 for each spin, with U = 2.3 eV on Co: Co, majority 1.00 × 2, 0.99 × 2, 0.98 and minority 0.98 × 2, 0.14, 0.11, 0.05.", "The electrons with a U may settle in several states, and this is the lowest that a search found in this cell. The orbitals with a U have less symmetry than the starting structure, and the atoms were free to follow.", "The band gap runs from the top of the valence bands at the zone-boundary point k = (0.5, 0, −0.5) in the majority spin to the bottom of the conduction bands at Γ in the other. The least direct gap within one spin lies at the zone-boundary point k = (0.5, 0, −0.5). Here k is in the reciprocal axes of the conventional cell."]}, "run_times": {"relaxation_and_ground_state": ["The learned potential PET-OMat, first guess at the structure, which DFT may not use (14 atoms): 17 s on 4 vCPUs (AMD EPYC).", "r²SCAN+U+rVV10 single point, 13 runs (14 atoms): from 12 s (36 k-points, light settings) to 42 s (30 k-points, spin-polarised, light settings) on 4 vCPUs (Intel Xeon), summing to 5.5 min.", "r²SCAN+U+rVV10 single point, 56 runs (spin-polarised): from 6 s (14 atoms, 36 k-points, light settings) to 8.0 min (56 atoms, 72 k-points) on 16 vCPUs, summing to 30 min.", "r²SCAN+U+rVV10 search for the lowest filling of the orbitals, 5 runs (spin-polarised, light settings): from 53 s (28 atoms, 9 k-points) to 16 min (14 atoms, 12 k-points) on 4 vCPUs (Intel Xeon), summing to 36 min.", "r²SCAN+U+rVV10 relaxation, 5 runs (14 atoms, spin-polarised): from 15 s (36 k-points, 6 steps) to 62 s (24 k-points, 14 steps) on 16 vCPUs, summing to 2.4 min.", "r²SCAN+U+rVV10 single point with band energies, 3 runs (14 atoms, 288 k-points, spin-polarised): from 19 s (bands at 46 k-points) to 71 s (bands at 15 k-points) on 16 vCPUs, summing to 2.0 min.", "Together these used 12 vCPU-hours."]}}